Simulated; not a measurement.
{"formula": "Ca2Sc2Bi2P", "space_group": "I4/mmm", "property": "plasma frequency and Fermi velocity", "method": {"name": "r²SCAN+rVV10", "program": "The DFT code and BoltzTraP2 26.3.1", "known_error": "In our tests on 28 metals, its plasma frequencies missed the measured ones by 13% in the median and were mostly too high, most of all in the magnets Fe and FeSn, at 1.7 and 2.6 times the measured."}, "notes": ["BoltzTraP2 interpolated the bands from 659 irreducible k-points. The sums over the Fermi surface are at 300 K, without spin–orbit coupling. The plasma frequency is Drude's, unscreened. All electrons are taken to have one mean free path λ, which isn't calculated. Correlations that make electrons heavier are left out."], "values": {"plasma_frequency_eV": 2.32, "rms_fermi_velocity_1e5_m_per_s": 3.07, "resistivity_times_mean_free_path_1e-16_ohm_m2": 30.6, "lowest_plasma_frequency_eV": 0.92, "highest_plasma_frequency_eV": 2.76, "resistivity_times_mean_free_path_along_best_axis_1e-16_ohm_m2": 21.7, "resistivity_times_mean_free_path_along_worst_axis_1e-16_ohm_m2": 172}, "structure": {"cell": {"a": 4.9, "c": 16.277}, "sites": [["Ca", "4e", 0, 0, 0.1712], ["Sc", "4c", 0, 0.5, 0], ["Bi", "4e", 0, 0, 0.3687], ["P", "2a", 0, 0, 0]], "relaxed_in": "r²SCAN+rVV10", "starting_structure": "a calculated one from the Alexandria database"}, "ground_state": {"method": "r²SCAN+rVV10", "program": "dft", "energy_above_hull_meV_per_atom": 58, "magnetic_order": "none"}, "notes_on_the_results": {"notes": ["The plasma frequency is 2.76 eV in the ab plane and 0.92 along c, with a root mean square of 2.32. On their own k-mesh, these sums have 0.61 states per eV and atom at the Fermi level.", "The resistivity times λ is 21.7 × 10⁻¹⁶ Ω m² in the ab plane and 172 along c, with a harmonic mean of 30.6."]}, "run_times": {"this_property": ["r²SCAN+rVV10 single point with band energies (7 atoms, 243 k-points, bands at 46 k-points): 15 s on 4 vCPUs (AMD EPYC).", "r²SCAN+rVV10 single point with band energies, 6 runs (7 atoms, 243 k-points): from 7 s (bands at 108 k-points) to 13 s (bands at 659 k-points) on 16 vCPUs (AMD EPYC), summing to 63 s.", "BoltzTraP2, band interpolation and Boltzmann transport, 4 runs (7 atoms, 6 bands): from 3 s (46 irreducible k-points) to 5 s (659 irreducible k-points) on 4 vCPUs (AMD EPYC), summing to 14 s.", "Together these used 19 vCPU-minutes."]}}